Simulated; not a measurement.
{"formula": "Li2HgAlF8", "space_group": "Cmmm", "property": "magnetic ground state among collinear orders", "method": {"name": "r²SCAN", "program": "dft", "known_error": "On insulators without a U in our tests, it told rightly whether a magnet has a net moment or is an antiferromagnet in 124 of 135, missed measured ordered moments by 0.4 μB on average, and gave an order to 9 of 22 that really have none. Its competing phases and elements may have used any of our builds. Put on one zero, their energies agreed within 0.13 meV per atom in nine of ten, but about one magnetic run in fifty ended in another state."}, "notes": ["The moments are spins alone, and a site's is that within a sphere whose radius is about 0.4 of its atom's shortest bond.", "A label such as F1 counts that element's sites, in the structure's order.", "The values with spin–orbit coupling rest on a further run, with no atom moved and the spins started along c. All the others leave it out."], "caution": "Some of these results are doubtful; see the notes after them.", "structure": {"cell": {"a": 6.368, "b": 6.497, "c": 6.444}, "sites": [["Li", "4k", 0, 0, 0.2884], ["Hg", "2b", 0.5, 0, 0], ["Al", "2c", 0.5, 0, 0.5], ["F", "4g", 0.1827, 0, 0], ["F", "4h", 0.2204, 0, 0.5], ["F", "8n", 0, 0.306, 0.2929]], "relaxed_in": "r²SCAN", "starting_structure": "a calculated one from the Alexandria database"}, "values": {"magnetic_order": "antiferromagnetic", "kind_of_order_is_decided_in_this_method": true, "net_moment_μB_per_formula_unit": 0.0, "site_moments_μB": {"Hg": [0.27, -0.27], "F1": [0.15, -0.15], "F3": [0.05, -0.05]}, "with_spin_orbit": {"sizes_of_spin_moments_μB": {"Hg": 0.27}}, "without_it_on_the_same_k_points": {"sizes_of_spin_moments_μB": {"Hg": 0.27}}, "list_of_orders": [{"order": "the ground state's order (spins opposed in half of the Hg–Hg pairs at 4.55 Å and all at 6.45 Å)", "energy_meV_per_magnetic_atom": -50}, {"order": "spins opposed in half of the Hg–Hg pairs at 4.55 Å and none at 6.45 Å", "energy_meV_per_magnetic_atom": -43}, {"order": "spins opposed in all of the Hg–Hg pairs at 4.55 Å and all at 6.45 Å", "energy_meV_per_magnetic_atom": -6.8}, {"order": "spins opposed in none of the Hg–Hg pairs at 4.55 Å and all at 6.45 Å", "energy_meV_per_magnetic_atom": -6.7}, {"order": "parallel spins", "energy_meV_per_magnetic_atom": 0}]}, "ground_state": {"method": "r²SCAN", "program": "dft", "energy_above_hull_meV_per_atom": 29}, "notes_on_the_results": {"notes": ["By their coarse meshes of k-points, the list's energies can be several meV off.", "Spins are opposed in half of the Hg–Hg pairs at 4.55 Å and in all at 6.37 Å. The spins form alternating (111) layers, 3.7 Å apart.", "This is the lowest state found from seven collinear starts. The list's distances and energies, per Hg, are from rougher runs with fewer k-points, on the structure relaxed from parallel spins. With the two compared states relaxed and with the full k-points, this state lies 51 meV per Hg below parallel spins. The list leaves out further states, from +0.2 up. In the list, the state at 0 is a metal.", "Where a spin is spread over several atoms, as here, the gap in r²SCAN was typically about half of HSE06's in our tests."]}}